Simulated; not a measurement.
{"formula": "Sr2MnPd4Ge3", "space_group": "P-4m2", "property": "electric field gradients and quadrupole couplings", "method": {"name": "r²SCAN", "program": "our DFT code", "known_error": "In our tests on 74 crystals, none a known magnet or with a U, 83 quadrupole couplings lay typically 10% from the measured ones, but small ones can be far off, and in four salts with nearly degenerate d orbitals Fe's Mössbauer splittings were mostly 1.6 to 3 times too large."}, "notes": ["The gradients are for atoms at rest. Vzz is the tensor's principal value of largest size. A coupling is the size of eQVzz/h, for the isotope's tabulated quadrupole moment Q (Stone, IAEA, INDC(NDS)-0833, 2021). A site's number counts its element's sites in the structure's order.", "The gradients are those of the magnetic state, whose order, uneven filling of the orbitals or slight distortion can give a site a gradient or an asymmetry that the structure's symmetry forbids. Where it makes a site's atoms differ, the largest is given. An NQR line leaves out the hyperfine field of that order, which would split it.", "The remaining notes are on the crystal's structure and ground state.", "r²SCAN can give a metal moments that are too large, or that the real one lacks, and can choose the wrong order."], "caution": "Some of these results are doubtful; see the notes after them.", "structure": {"cell": {"a": 4.367, "c": 10.395}, "sites": [["Sr", "2g", 0, 0.5, 0.253], ["Mn", "1a", 0, 0, 0], ["Pd", "1c", 0.5, 0.5, 0.5], ["Pd", "1d", 0, 0, 0.5], ["Pd", "2g", 0, 0.5, 0.8663], ["Ge", "1b", 0.5, 0.5, 0], ["Ge", "2g", 0, 0.5, 0.624]], "relaxed_in": "r²SCAN", "starting_structure": "a calculated one from the Alexandria database"}, "values": {"sites": {"Sr": {"Vzz_1e21_V_per_m2": 1.23, "asymmetry": 0.36, "isotope": "87Sr", "quadrupole_coupling_size_MHz": 9.04, "highest_NQR_line_MHz": 1.49}, "Mn": {"Vzz_1e21_V_per_m2": 3.2, "asymmetry": 0.0, "Vzz_axis": "along c", "isotope": "55Mn", "quadrupole_coupling_size_MHz": 25.5, "highest_NQR_line_MHz": 7.66}, "Pd1": {"Vzz_1e21_V_per_m2": 4.37, "asymmetry": 0.0, "isotope": "105Pd", "quadrupole_coupling_size_MHz": 69.8, "highest_NQR_line_MHz": 20.9}, "Pd2": {"Vzz_1e21_V_per_m2": 4.19, "asymmetry": 0.0, "isotope": "105Pd", "quadrupole_coupling_size_MHz": 66.8, "highest_NQR_line_MHz": 20.1}, "Pd3": {"Vzz_1e21_V_per_m2": 10.1, "asymmetry": 0.41, "isotope": "105Pd", "quadrupole_coupling_size_MHz": 161, "highest_NQR_line_MHz": 46.7}, "Ge1": {"Vzz_1e21_V_per_m2": -3.14, "asymmetry": 0.0, "isotope": "73Ge", "quadrupole_coupling_size_MHz": 14.9, "highest_NQR_line_MHz": 2.48}, "Ge2": {"Vzz_1e21_V_per_m2": -0.99, "asymmetry": 0.72, "isotope": "73Ge", "quadrupole_coupling_size_MHz": 4.7, "highest_NQR_line_MHz": 0.749}}}, "ground_state": {"method": "r²SCAN", "program": "our DFT code", "energy_above_hull_meV_per_atom": 42, "magnetic_order": "antiferromagnetic"}, "notes_on_the_results": {"notes": ["By Löwdin's projections, Mn's d orbitals hold 5.43 electrons, and dxy + dx²−y² − (dxz + dyz)/2 − dz² is +0.04, with z along the axis of Vzz. These counts move charge from anions to cations, so they compare only between sites with like neighbours, and to about 0.03 electron. A positive imbalance makes Vzz more positive, but uneven p orbitals, which aren't counted, often outweigh it.", "The gradient at Pd1, Pd2 and Pd3 is what is left of large parts that cancel. In our repeats of gradients over 0.3 × 10²¹ V/m² that passed our other checks, our DFT code's and VASP's sizes differed by over a quarter at 3 of 36 sites of Pd and 12 of 55 of Pt.", "At Sr, Pd1, Pd2, Pd3, Ge1 and Ge2, a coarser mesh of k-points may change the gradient by up to a quarter, or by 0.04 × 10²¹ V/m² where it is small."]}, "run_times": {"this_property": ["Our DFT code, r²SCAN single point with electric field gradients, 2 runs (20 atoms, spin-polarised): 44 s (243 k-points) and 69 s (512 k-points) on 16 vCPUs (AMD EPYC).", "Our DFT code, r²SCAN single point (20 atoms, 243 k-points, spin-polarised): 48 s on 16 vCPUs (AMD EPYC).", "Together these used 43 vCPU-minutes."]}}